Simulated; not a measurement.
{"formula": "Tl2Cu2HfS4", "space_group": "C2/m", "property": "electric field gradients and quadrupole couplings", "method": {"name": "r²SCAN", "program": "dft", "known_error": "In our tests on 74 crystals, 83 quadrupole couplings of various elements lay typically 10% from the measured ones, and within 25% four times in five, though small ones can be far off."}, "notes": ["The gradients are for atoms at rest. Vzz is the tensor's principal value of largest size. A coupling is the size of eQVzz/h, for the isotope's tabulated quadrupole moment Q (Stone, IAEA, INDC(NDS)-0833, 2021). A site's number counts its element's sites in the structure's order.", "Spin–orbit coupling is left out, which can move the gradients at and beside Tl and Hf. In our tests it moved some heavy elements' by next to nothing, and Bi's in Bi₂Se₃ by over half.", "We haven't compared a gradient at Tl with measurement, so the known error doesn't cover it.", "The remaining notes are on the crystal's structure and ground state.", "r²SCAN puts Cu's and Ag's filled d levels too high, so such a compound's gap is typically 0.6 to 1.1 eV too narrow, and can close."], "caution": "Some of these results are doubtful; see the notes after them.", "structure": {"cell": {"a": 13.848, "b": 3.763, "c": 7.702, "beta": 108.88}, "sites": [["Tl", "4i", 0.141, 0, 0.5722], ["Cu", "4i", 0.3189, 0, 0.0158], ["Hf", "2a", 0, 0, 0], ["S", "4i", 0.1935, 0, 0.1718], ["S", "4i", 0.4824, 0, 0.2172]], "relaxed_in": "r²SCAN", "starting_structure": "a calculated one, made by putting other elements into a structure from the Materials Project or the Crystallography Open Database and relaxing it with the learned potential PET-OMat"}, "values": {"sites": {"Tl": {"Vzz_1e21_V_per_m2": -5.78, "asymmetry": 0.07}, "Cu": {"Vzz_1e21_V_per_m2": 1.07, "asymmetry": 0.66, "Vzz_axis": "at 29° to its shortest bond (to S)", "isotope": "63Cu", "quadrupole_coupling_size_MHz": 5.67, "highest_NQR_line_MHz": 3.03}, "Hf": {"Vzz_1e21_V_per_m2": 6.27, "asymmetry": 0.93, "isotope": "177Hf", "quadrupole_coupling_size_MHz": 511, "highest_NQR_line_MHz": 99.2}, "S1": {"Vzz_1e21_V_per_m2": 2.61, "asymmetry": 0.41, "isotope": "33S", "quadrupole_coupling_size_MHz": 4.38, "highest_NQR_line_MHz": 2.25}, "S2": {"Vzz_1e21_V_per_m2": 1.66, "asymmetry": 0.67, "isotope": "33S", "quadrupole_coupling_size_MHz": 2.78, "highest_NQR_line_MHz": 1.49}}}, "ground_state": {"method": "r²SCAN", "program": "dft", "energy_above_hull_meV_per_atom": 5, "magnetic_order": "none"}, "notes_on_the_results": {"notes": ["By Löwdin's projections, Cu's d orbitals hold 9.76 electrons, and dxy + dx²−y² − (dxz + dyz)/2 − dz² is +0.03, with z along the axis of Vzz. These counts move charge from anions to cations, so they compare only between sites with like neighbours, and to about 0.03 electron. A positive imbalance makes Vzz more positive, but uneven p orbitals, which aren't counted, often outweigh it.", "Where the asymmetry is near 1, Vzz's sign and axis say little."]}, "run_times": {"this_property": ["r²SCAN single point with electric field gradients (9 atoms, 200 k-points): 22 s on 4 vCPUs (Intel Xeon).", "r²SCAN single point (9 atoms, 200 k-points): 31 s on 4 vCPUs (Intel Xeon).", "Together these used 3.5 vCPU-minutes."]}}